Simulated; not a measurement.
{"formula": "V3O4F2", "space_group": "P-1", "property": "Bader charges", "method": {"name": "r²SCAN+U (U = 1 eV on V), with Bader's analysis of the density", "program": "our DFT code", "known_error": "In our tests on over 100 crystals, our DFT code's and VASP's mean charges of an element differed by 0.01 e in the median, and by about 0.3 e at most, in perchlorates, where our DFT code's match a calculation with all the electrons."}, "notes": ["Sites are numbered by element in the order of the structure's list, and are given only where an element's atoms differ by 0.05 e or more.", "A Bader charge is not an oxidation state: in a salt it's usually smaller, and in an alloy it also counts how the atoms share the space.", "Our own script averages the atoms' charges, and gives any maximum of the density on a bond between two like atoms of a non-metal or metalloid to those atoms.", "Electrons between the atoms, as in an electride, count as an atom's unless the density has a maximum there.", "The remaining notes are on the crystal's structure and ground state.", "r²SCAN+U can choose the wrong magnetic order, or give one to a crystal that really has none."], "caution": "The crystal's structure or ground state is in some doubt; see the notes after the results.", "values": {"mean_charges_e": {"V": 2.08, "O": -1.17, "F": -0.78}, "charges_of_unlike_sites_e": {"V1": 2.04, "V2": 2.03, "V3": 2.17, "V4": 2.03}, "mean_basin_volumes_Å3": {"V": 7.7, "O": 12.3, "F": 11.4}}, "structure": {"cell": {"a": 5.475, "b": 5.493, "c": 7.148, "alpha": 72.97, "beta": 72.11, "gamma": 72.35}, "sites": [["V", "1a", 0, 0, 0], ["V", "1b", 0, 0, 0.5], ["V", "2i", 0.2945, 0.3699, 0.1518], ["V", "2i", 0.3528, 0.3527, 0.6689], ["O", "2i", 0.0223, 0.6436, 0.1752], ["O", "2i", 0.1085, 0.1094, 0.1955], ["O", "2i", 0.3064, 0.7074, 0.5005], ["O", "2i", 0.4337, 0.439, 0.8747], ["F", "2i", 0.2332, 0.2465, 0.4601], ["F", "2i", 0.3778, 0.9584, 0.8249]], "relaxed_in": "r²SCAN+U (U = 1 eV on V)", "starting_structure": "a calculated one from the Materials Project"}, "ground_state": {"method": "r²SCAN+U", "program": "our DFT code", "energy_above_hull_meV_per_atom": 12, "magnetic_order": "ferromagnetic"}, "notes_on_the_results": {"notes": ["The remaining notes are on the crystal's structure and ground state.", "Another structure of this formula, one from the Materials Project in space group Pmn2_1, lies 11 meV per atom below the crystal.", "The crystal comes out as a metal with its U, which suits insulators: a U favours moments, and an order of charges or orbitals that would open a gap can be missed."]}, "run_times": {"this_property": ["Our DFT code, r²SCAN+U single point with Bader charges (18 atoms, 480 k-points, spin-polarised): 2.0 min on 16 vCPUs (AMD EPYC)."]}}